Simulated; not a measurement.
{"material": "amorphous SiO₂/largely crystalline HfO₂ with an oxide layer of 75% Th and 25% Ge", "family": "dipole layers between amorphous silica and largely crystalline hafnia", "design": {"dopant": "Ge", "codopant": "Th", "share": 75}, "added_cations_1e14_per_cm2": {"Ge": 1.81, "Th": 5.44}, "method": "Learned potentials made this structure. NEP89 quenched the two films, and PET-MAD relaxed them, and then, with every mass set to 25 u, melted the middle of the stack at 5000 K, held it at 3200 K for 4.5 ps, cooled it to 1400 K in 9 ps and then to 100 K, and relaxed it. r²SCAN at 500 eV (PAW, Γ point, dipole correction) then relaxed it for up to 12 steps, towards 0.12 eV/Å. Atoms tagged 0 stayed where the potentials put them, and those tagged 2 moved as one body. The undoped stacks' and crystalline oxides' values were calculated beforehand in the DFT code, with the same PAW files. A threshold shift is the vacuum step of a blank, which is the same stack with a layer of HfO₂, less this stack's.", "check_against_measurements": "This method missed its check: for six elements, differences between mean shifts were 0.32 V off, where 0.25 was allowed and predicting no change gives 0.44. That supports a large change's direction, and not its size. The other quantities are unchecked. No measured shift was compared for Ge. No measured shift was compared for Th.", "limits": "There is no silicon channel, gate metal or fixed charge, and the layer was put at the interface by hand. The potentials have no explicit long-range electrostatics. PET-MAD's energies favour large dipoles more than r²SCAN's do, so it probably exaggerates differences between layers. The slab's free faces can set its gap. The melt's height is fixed by an assumed volume for each oxide, which the added thickness mostly repeats.", "note": "This is one small glass. Its step scatters from glass to glass by 0.6 to 1.2 V, depending on the layer, so only the mean of many is a prediction. A state's shares are as the DFT code divides it among the atoms, and another division would give other shares.", "zero_of_the_shifts": "The blank only adds HfO₂ to HfO₂, which should shift nothing, yet its vacuum step lies 0.26 ± 0.05 V from that of the stack with no layer, for an unknown cause. So the zero of these shifts is unsure by about that much, and those from the blank were mostly more negative than the measured ones.", "threshold_shift_of_all_cells_V": {"mean": -0.305, "standard_error": 0.062, "cells": 126, "mean_from_the_stack_with_no_layer": -0.036}, "r2SCAN": {"vacuum_step_hafnia_less_silica_eV": -1.046, "slab_gap_eV": 4.59, "highest_filled_state_shares": {"O": 0.95, "Si": 0.0, "Hf": 0.04, "Ge": 0.0, "Th": 0.01}, "lowest_empty_state_shares": {"O": 0.4, "Si": 0.0, "Hf": 0.59, "Ge": 0.0, "Th": 0.0}, "threshold_shift_V": -0.292, "largest_force_left_eV_per_angstrom": 0.11, "dopants": {"Ge": {"effective_coordination_number": 3.95, "oxygen_bond_angstrom": 1.75, "share_of_its_oxygens_on_Si": 0.12, "share_of_its_oxygens_on_Hf": 0.5}, "Th": {"effective_coordination_number": 5.06, "oxygen_bond_angstrom": 2.313, "share_of_its_oxygens_on_Si": 0.59, "share_of_its_oxygens_on_Hf": 0.31}}, "Si_O_Si_bridges": 41, "oxygens_on_one_Si": 14, "O_O_bonds": 0}, "structure_from_the_learned_potentials": {"cell_angstrom": [10.5, 10.5, 30.0], "elements": "O Si O O O O Si O O O Si O O O Si O O Si O Si O Si O O O Si O Si Si O Si Si O O O O Si O O O O O Si O O O O O Si Si Si Si O O O O O O O O Si O O Si Si Si O O Si O Si O Hf O O O Hf Hf Hf O O O Hf Hf O O O Hf Hf O O Hf O O O O Hf O O Hf Hf Hf O O O O O O Hf O Hf O O O O O Hf O Hf Hf O Hf O Hf O O O O O O Hf O Hf O O O O O Hf Hf O O O O O O O O Ge O Th O Th O O O Th O O O O Ge O Th Th Th O O", "tags": "101011110110010110111010100010111101110000100001001010100100000101101100222222211122122112121111122112221122211121212121212121212211221212111211111111111111111111111111", "positions_angstrom": [[9.147, 1.158, 13.859], [9.276, 6.598, 8.874], [1.23, 10.156, 10.02], [2.996, 5.014, 5.156], [7.115, 1.541, 11.319], [0.754, 0.158, 12.442], [0.075, 5.128, 12.512], [2.669, 2.397, 13.15], [1.563, 6.036, 6.887], [8.542, 6.155, 10.232], [3.863, 1.625, 12.421], [9.256, 2.443, 7.441], [2.486, 1.594, 8.881], [6.928, 10.216, 14.178], [8.118, 1.306, 7.33], [9.19, 0.296, 10.483], [6.956, 6.866, 12.142], [5.619, 5.34, 8.428], [3.497, 0.66, 11.182], [2.697, 0.31, 9.829], [1.306, 6.125, 12.208], [3.418, 9.474, 7.41], [4.956, 2.789, 12.063], [8.483, 7.932, 8.355], [5.218, 8.71, 12.796], [4.455, 5.193, 5.859], [5.246, 6.572, 5.497], [1.819, 4.564, 6.224], [7.692, 1.212, 14.502], [4.248, 5.209, 7.517], [5.297, 9.805, 13.999], [0.974, 3.571, 10.295], [10.299, 4.309, 11.144], [0.334, 4.244, 13.819], [0.328, 7.123, 8.82], [2.352, 8.472, 13.146], [0.211, 0.542, 10.932], [2.349, 4.395, 10.616], [0.644, 3.569, 8.728], [4.739, 2.2, 7.574], [10.146, 8.079, 6.446], [4.772, 8.794, 6.835], [0.925, 9.158, 13.138], [6.522, 4.073, 7.908], [7.016, 1.912, 6.296], [3.622, 9.763, 9.013], [6.17, 6.789, 7.955], [6.714, 9.594, 10.295], [5.922, 2.996, 6.817], [5.887, 7.631, 6.582], [7.545, 0.464, 10.179], [8.675, 8.676, 6.93], [5.335, 5.102, 14.851], [8.685, 10.321, 6.978], [0.774, 2.063, 10.867], [0.257, 4.085, 6.121], [2.465, 3.141, 6.745], [3.101, 7.058, 10.261], [2.119, 8.528, 7.264], [7.323, 1.287, 8.745], [10.026, 3.853, 7.574], [3.101, 0.407, 6.678], [5.366, 3.873, 5.557], [7.879, 5.648, 11.61], [0.922, 7.451, 7.326], [6.584, 2.766, 12.192], [7.285, 4.159, 11.754], [9.201, 5.213, 7.975], [2.681, 5.895, 11.297], [5.539, 5.585, 9.998], [3.167, 1.871, 7.425], [7.318, 8.254, 6.092], [9.596, 2.504, 23.314], [8.241, 9.507, 24.774], [2.99, 6.003, 24.784], [8.24, 6.003, 24.776], [9.609, 6.002, 23.307], [6.939, 4.251, 24.413], [9.608, 9.504, 23.306], [9.319, 6.037, 21.191], [10.453, 3.325, 16.189], [9.338, 9.47, 21.109], [1.694, 7.753, 24.414], [6.946, 7.754, 24.406], [8.931, 2.466, 21.206], [8.182, 0.767, 22.824], [5.791, 2.505, 24.842], [0.772, 5.236, 15.784], [7.883, 7.74, 20.685], [2.932, 4.246, 22.833], [10.071, 7.074, 15.3], [1.686, 0.755, 24.421], [9.356, 0.668, 19.046], [4.039, 9.505, 21.22], [9.428, 4.371, 19.17], [6.816, 5.908, 20.578], [5.362, 9.594, 19.677], [0.538, 2.504, 24.844], [5.461, 4.251, 23.029], [5.181, 2.457, 19.033], [2.897, 4.211, 20.742], [4.356, 6.004, 23.312], [0.213, 4.251, 23.031], [5.801, 6.009, 24.834], [0.791, 5.527, 17.667], [6.809, 9.507, 21.096], [2.945, 7.756, 22.83], [5.46, 0.758, 23.03], [4.344, 2.505, 23.321], [5.523, 5.99, 17.383], [2.749, 0.93, 20.733], [4.074, 6.133, 21.15], [5.802, 9.502, 24.836], [0.201, 9.367, 17.268], [5.471, 7.755, 23.018], [9.238, 7.712, 19.177], [6.939, 0.756, 24.413], [6.527, 0.824, 19.368], [4.356, 9.505, 23.314], [10.467, 9.407, 19.255], [2.982, 2.506, 24.802], [2.677, 7.787, 20.676], [8.183, 4.244, 22.825], [8.148, 4.301, 20.697], [0.549, 6.007, 24.838], [1.535, 9.875, 20.487], [2.99, 9.506, 24.786], [4.269, 2.502, 21.169], [0.212, 0.758, 23.03], [2.931, 0.767, 22.835], [5.249, 6.263, 19.302], [4.015, 7.912, 19.21], [1.688, 4.251, 24.42], [8.233, 2.505, 24.793], [1.606, 5.769, 20.676], [0.223, 7.754, 23.021], [6.979, 3.37, 19.322], [8.196, 7.756, 22.82], [8.135, 0.652, 20.664], [0.075, 6.104, 19.397], [6.498, 7.98, 19.157], [0.548, 9.501, 24.837], [1.26, 7.778, 19.269], [7.794, 4.468, 16.468], [2.048, 7.338, 15.88], [3.987, 0.701, 19.163], [4.696, 9.005, 15.24], [0.596, 9.648, 14.702], [0.657, 8.373, 15.964], [2.643, 4.865, 15.252], [0.73, 1.901, 14.451], [2.397, 1.936, 15.768], [5.217, 7.762, 10.717], [7.167, 7.033, 15.251], [1.778, 2.609, 20.356], [10.095, 8.401, 12.62], [8.705, 2.789, 17.58], [6.813, 2.417, 13.783], [7.758, 1.449, 16.078], [9.094, 5.824, 12.753], [5.1, 2.628, 17.097], [6.547, 5.58, 16.051], [3.908, 6.019, 12.375], [4.131, 3.117, 15.227], [8.333, 7.98, 13.801], [3.772, 7.068, 14.414], [4.222, 4.336, 19.232], [4.552, 0.721, 13.624]]}, "structure_after_r2SCAN": {"cell_angstrom": [10.5, 10.5, 30.0], "elements": "O Si O O O O Si O O O Si O O O Si O O Si O Si O Si O O O Si O Si Si O Si Si O O O O Si O O O O O Si O O O O O Si Si Si Si O O O O O O O O Si O O Si Si Si O O Si O Si O Hf O O O Hf Hf Hf O O O Hf Hf O O O Hf Hf O O Hf O O O O Hf O O Hf Hf Hf O O O O O O Hf O Hf O O O O O Hf O Hf Hf O Hf O Hf O O O O O O Hf O Hf O O O O O Hf Hf O O O O O O O O Ge O Th O Th O O O Th O O O O Ge O Th Th Th O O", "tags": "101011110110010110111010100010111101110000100001001010100100000101101100222222211122122112121111122112221122211121212121212121212211221212111211111111111111111111111111", "positions_angstrom": [[8.944, 1.224, 13.938], [9.276, 6.598, 8.874], [1.174, 10.17, 10.011], [2.996, 5.014, 5.156], [7.025, 1.556, 11.32], [0.622, 0.225, 12.453], [-0.093, 5.206, 12.488], [2.511, 2.477, 13.158], [1.563, 6.036, 6.887], [8.482, 6.166, 10.206], [3.701, 1.695, 12.424], [9.256, 2.443, 7.441], [2.486, 1.594, 8.881], [6.719, 10.326, 14.277], [8.118, 1.306, 7.33], [9.131, 0.321, 10.48], [6.795, 6.871, 12.069], [5.619, 5.34, 8.428], [3.374, 0.666, 11.216], [2.653, 0.304, 9.826], [1.103, 6.228, 12.141], [3.418, 9.474, 7.41], [4.815, 2.805, 11.972], [8.483, 7.932, 8.355], [5.158, 8.796, 12.814], [4.455, 5.193, 5.859], [5.246, 6.572, 5.497], [1.819, 4.564, 6.224], [7.478, 1.322, 14.558], [4.248, 5.209, 7.517], [5.11, 9.89, 14.017], [0.895, 3.604, 10.317], [10.184, 4.304, 11.156], [0.164, 4.383, 13.834], [0.328, 7.123, 8.82], [2.135, 8.526, 13.211], [0.153, 0.568, 10.918], [2.246, 4.446, 10.67], [0.644, 3.569, 8.728], [4.739, 2.2, 7.574], [10.146, 8.079, 6.446], [4.772, 8.794, 6.835], [0.723, 9.252, 13.201], [6.522, 4.073, 7.908], [7.016, 1.912, 6.296], [3.622, 9.763, 9.013], [6.17, 6.789, 7.955], [6.664, 9.614, 10.298], [5.922, 2.996, 6.817], [5.887, 7.631, 6.582], [7.492, 0.484, 10.188], [8.675, 8.676, 6.93], [5.032, 5.213, 14.967], [8.685, 10.321, 6.978], [0.715, 2.083, 10.839], [0.257, 4.085, 6.121], [2.465, 3.141, 6.745], [3.013, 7.087, 10.283], [2.119, 8.528, 7.264], [7.323, 1.287, 8.745], [10.026, 3.853, 7.574], [3.101, 0.407, 6.678], [5.366, 3.873, 5.557], [7.737, 5.664, 11.549], [0.922, 7.451, 7.326], [6.435, 2.788, 12.15], [7.159, 4.17, 11.71], [9.201, 5.213, 7.975], [2.534, 5.96, 11.337], [5.496, 5.608, 9.991], [3.167, 1.871, 7.425], [7.318, 8.254, 6.092], [9.059, 2.806, 23.383], [7.704, 9.809, 24.844], [2.454, 6.305, 24.854], [7.704, 6.305, 24.845], [9.072, 6.304, 23.377], [6.403, 4.553, 24.483], [9.072, 9.806, 23.375], [8.831, 6.34, 21.252], [10.15, 3.466, 16.213], [8.85, 9.757, 21.156], [1.157, 8.055, 24.484], [6.409, 8.056, 24.475], [8.467, 2.748, 21.286], [7.646, 1.069, 22.894], [5.254, 2.807, 24.912], [0.449, 5.383, 15.851], [7.402, 8.025, 20.743], [2.396, 4.548, 22.903], [9.734, 7.237, 15.316], [1.149, 1.057, 24.491], [8.867, 0.947, 19.083], [3.519, 9.796, 21.287], [8.982, 4.633, 19.254], [6.337, 6.185, 20.618], [4.884, 9.893, 19.78], [0.002, 2.806, 24.913], [4.925, 4.553, 23.099], [4.746, 2.746, 19.111], [2.431, 4.498, 20.795], [3.82, 6.306, 23.381], [-0.324, 4.553, 23.1], [5.264, 6.311, 24.903], [0.318, 5.778, 17.717], [6.322, 9.795, 21.191], [2.408, 8.058, 22.899], [4.924, 1.06, 23.099], [3.808, 2.807, 23.39], [5.216, 6.266, 17.451], [2.255, 1.234, 20.778], [3.585, 6.428, 21.215], [5.265, 9.804, 24.905], [-0.227, 9.524, 17.285], [4.935, 8.057, 23.087], [8.744, 7.989, 19.219], [6.402, 1.058, 24.482], [6.05, 1.106, 19.486], [3.819, 9.807, 23.383], [9.974, 9.679, 19.273], [2.445, 2.808, 24.872], [2.206, 8.06, 20.735], [7.646, 4.546, 22.895], [7.683, 4.584, 20.757], [0.012, 6.309, 24.908], [1.023, 10.224, 20.476], [2.453, 9.808, 24.855], [3.768, 2.807, 21.252], [-0.324, 1.06, 23.1], [2.395, 1.069, 22.904], [4.787, 6.552, 19.346], [3.527, 8.184, 19.265], [1.151, 4.553, 24.49], [7.696, 2.807, 24.863], [1.123, 6.033, 20.711], [-0.314, 8.056, 23.09], [6.557, 3.619, 19.4], [7.659, 8.058, 22.89], [7.663, 0.94, 20.733], [-0.405, 6.382, 19.442], [6.011, 8.283, 19.247], [0.012, 9.803, 24.906], [0.766, 8.064, 19.367], [7.504, 4.721, 16.544], [1.71, 7.476, 15.955], [3.526, 1.008, 19.237], [4.413, 9.128, 15.227], [0.428, 9.788, 14.75], [0.318, 8.519, 16.012], [2.344, 4.994, 15.382], [0.488, 2.041, 14.47], [2.131, 2.032, 15.808], [5.106, 7.799, 10.734], [6.81, 7.191, 15.24], [1.307, 2.917, 20.376], [9.886, 8.508, 12.688], [8.372, 3.033, 17.649], [6.636, 2.497, 13.753], [7.488, 1.648, 16.12], [8.921, 5.88, 12.712], [4.793, 2.856, 17.186], [6.23, 5.79, 16.131], [3.698, 6.089, 12.474], [3.837, 3.242, 15.28], [8.045, 8.052, 13.762], [3.486, 7.159, 14.514], [3.783, 4.626, 19.294], [4.382, 0.804, 13.632]]}, "run_times": ["melt and quench of 2 cells with the learned potential PET-MAD, 64 runs (168 atoms): 3,576 to 6,918 s each on 4 vCPUs (AMD EPYC, Intel Xeon).", "r²SCAN relaxation, 127 runs (168 atoms): 183 to 1,219 s each on 16 vCPUs (AMD EPYC, Intel Xeon).", "HSE06 single point, 4 runs (168 atoms): 518 to 1,259 s each on 16 vCPUs (AMD EPYC, Intel Xeon)."]}